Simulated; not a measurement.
{"formula": "CuRuO3", "space_group": "Im-3", "property": "magnetic moments under pressure", "method": {"name": "r²SCAN, from cells of slightly less and more volume with the shape and atoms relaxed, at 0 K", "program": "dft", "known_error": "In our tests of r²SCAN on three strongly magnetic metals, the net moment's fall with pressure was within 12% of the measured one in two of them, but three times too small in YFe₂, and in 29 crystals whose d ln m/d ln V was 1 or more, another meta-GGA found no magnetic order in half, and typically differed by a factor of two in the rest."}, "notes": ["The remaining notes are on the crystal's structure and ground state.", "r²SCAN binds monovalent Cu in oxides too weakly against divalent Cu and the metal, by about 0.1 eV for each Cu atom in our test against measurement. So it makes Cu₂O unstable against CuO and Cu, though the real one is stable.", "Without a U, r²SCAN can turn an insulating oxide or halide with moments into a metal.", "r²SCAN can give a metal moments that are too large, or that the real one lacks, and can choose the wrong order."], "caution": "The crystal's structure or ground state is in some doubt; see the notes after the results.", "values": {"log_moment_slope_with_log_volume": 0.79, "hydrostatic_bulk_modulus_GPa": 243}, "structure": {"cell": {"a": 7.373}, "sites": [["Cu", "2a", 0, 0, 0], ["Cu", "6b", 0, 0.5, 0.5], ["Ru", "8c", 0.25, 0.25, 0.25], ["O", "24g", 0, 0.1739, 0.3103]], "relaxed_in": "r²SCAN", "starting_structure": "a calculated one from the Open Quantum Materials Database"}, "ground_state": {"method": "r²SCAN", "program": "dft", "energy_above_hull_meV_per_atom": 94, "magnetic_order": "ferrimagnetic"}, "notes_on_the_results": {"notes": ["With 2% less and more volume (steps of 0.02 in ln V), and the shape and atoms relaxed, in the same magnetic order, the pressure changes by +5.08 and −4.63 GPa, which is a bulk modulus of 243 GPa.", "The integral of the spin density's size, which is 0.43 μB per atom, changes by −1.61% when squeezed and by +1.54% when stretched, so d ln m/d ln V is 0.79. The net moment doesn't change.", "The remaining notes are on the crystal's structure and ground state.", "The ground state leaves out spin–orbit coupling, which is strong on Ru, and can change or remove the moments, and with them the order and any gap."]}, "run_times": {"this_property": ["r²SCAN relaxation in a fixed cell, 3 runs (20 atoms, 8×8×8 k-mesh, spin-polarised, 3 steps): 23 to 27 s each on 16 vCPUs (AMD EPYC), summing to 75 s."]}}